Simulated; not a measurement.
{"formula": "Cu2(SO4)3", "space_group": "C2/c", "property": "refractive index and optical absorption", "method": {"name": "r²SCAN by independent particles, moved to HSE06's gap, without excitons, local fields, phonons or spin–orbit coupling", "program": "dft"}, "notes": ["The onsets share the error of HSE06's gap. In our one test on a compound with trivalent Cu, Ag or Au, the mixed-valent AgO, HSE06's gap was a few tenths of an eV narrower than the measured one, though it often overstates other metals' gaps between d levels.", "Coordinates of k are in the reciprocal axes of the conventional cell.", "The remaining notes are on the crystal's structure and ground state.", "In our tests on oxides and fluorides of Cu or Ag that is beyond divalent, the gap in r²SCAN was typically 45 to 65% narrower than HSE06's, which may itself be too wide."], "caution": "Some of these results are doubtful; see the notes after them.", "structure": {"cell": {"a": 13.57, "b": 8.125, "c": 9.406, "beta": 124.6}, "sites": [["Cu", "8f", 0.1168, 0.2457, 0.043], ["S", "4e", 0, 0.4857, 0.25], ["S", "8f", 0.1421, 0.1046, 0.6568], ["O", "8f", 0.0193, 0.1308, 0.6201], ["O", "8f", 0.0588, 0.3932, 0.187], ["O", "8f", 0.0992, 0.4088, 0.891], ["O", "8f", 0.1543, 0.1567, 0.5235], ["O", "8f", 0.1677, 0.0755, 0.2037], ["O", "8f", 0.2213, 0.1873, 0.8283]], "relaxed_in": "r²SCAN", "starting_structure": "a calculated one from the Alexandria database"}, "values": {"refractive_index_at_long_wavelengths": 2.59, "electronic_permittivity": 6.71, "refractive_index_at_589_nm": 3.94, "refractive_index_at_589_nm_by_polarisation": {"at 27° from c": 2.35, "along b": 4.41, "at 62° from a": 4.65}, "birefringence_at_long_wavelengths": 0.626, "birefringence_at_589_nm": 2.298, "abbe_number": null, "onset_of_direct_absorption_at_1_per_μm_eV": 1.55, "onset_above_band_gap_eV": 0.06, "onset_of_direct_absorption_at_10_per_μm_eV": 1.71, "direct_absorption_at_589_nm_per_μm": 52, "efficiency_of_an_ideal_solar_cell_0.5_μm_thick_by_direct_absorption_percent": 29.6}, "ground_state": {"method": "r²SCAN", "program": "dft", "energy_above_hull_meV_per_atom": 94, "magnetic_order": "none"}, "notes_on_the_results": {"notes": ["The shift to HSE06's gap, of 0.87 eV, is probably set by d or f levels. It would then be false for the other transitions, and this spectrum far from the real one.", "Every transition is moved up by 0.87 eV, which makes the least direct gap 1.55 eV, as in HSE06. The band gap in HSE06 is 1.49 eV, and without phonons nothing is absorbed between the two.", "The transition across r²SCAN's least direct gap, at the zone-boundary point k = (1, 0, 0), is forbidden or nearly so: its Kane energy 2|p|²/m is under 0.01 eV. No transition at that point up to 3.0 eV higher has a mean Kane energy of 1 eV.", "Some polarisation reaches 1 per μm at 1.55 eV, and at 1.64 eV all of them do, a spread of 0.08 eV. The first polarisation lies along b and the last perpendicular to the bc plane, 90° apart.", "Up to 9 eV, the mean ε₂, smoothed by 0.1 eV, has peaks of 17 at 2.2 eV, 3.5 at 3.1 eV and 0.77 at 5.4 eV.", "Light of 589 nm lies above the direct gap, so the index there is the real part of a complex one, which we haven't tested and which can change fast with the wavelength. The mean index doesn't rise from 656 nm to 486, where it is 4.12 and 1.18, so it has no Abbe number.", "Sunlight (AM1.5G) offers 29.3 mA/cm² above the band gap of 1.49 eV, of which a film 500 nm thick on a mirror, with no reflection at its front, absorbs 27.0 by direct transitions. With only the radiative loss of a perfect absorber with that gap, a film's efficiency would be 29.6%. That is as uncertain as the absorption near the edge.", "The shift exceeds the gap that it corrects, so the strength of the absorption near the edge is uncertain. Local fields, which are strong in a molecule or a molecular ion, would lower the index most along its bonds, and can halve the birefringence.", "If this gap lies between the filled and the empty d levels of Cu, HSE06 may overstate it, since in pyrite it sets such levels over 1 eV farther apart than GW does (Zhang and Jiang, 2021, Front. Chem. 9, 747972). The onsets would then be too high, and the index too low.", "In hindsight, the test on AgO probably shows no error of HSE06's.", "The remaining notes are on the crystal's structure and ground state.", "Another structure of this formula, one from the Materials Project in space group R-3, lies 56 meV per atom below the crystal."], "on_the_method": {"known_error": "In our test on pyrite, in which so large a shift was set by d levels, this method put the edge of absorption over 1 eV too high."}}, "run_times": {"this_property": ["HSE06 single point with band energies (34 atoms, 45 k-points, bands at 12 k-points): 97 s on 32 vCPUs (Intel Xeon).", "r²SCAN single point with independent-particle optics (34 atoms, 84 k-points, 223 bands, k·p interpolation between the k-points): 1.7 min on 16 vCPUs (Intel Xeon).", "r²SCAN single point with independent-particle optics (34 atoms, 84 k-points, 1 k-point for the optics, 43 empty bands): 33 s on 16 vCPUs (Intel Xeon).", "Together these used 87 vCPU-minutes."]}}